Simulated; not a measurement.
{"formula": "Hg6Si2O7", "space_group": "C2/m", "property": "orbital make-up of the electronic states", "method": {"name": "r²SCAN, with Löwdin's projections of the states", "program": "our DFT code", "known_error": "In our tests on 61 crystals, our DFT code and VASP agreed within 0.05 eV on a centre and 1 point on a share nine times in ten, but another choice of orbitals often changes a share by 10 to 60% of itself, and typically moves a centre by 0.1 eV, or by 0.3 for an early metal's d and 0.7 for a metal's p."}, "notes": ["Our DFT code projects the states on free atoms' orbitals, made orthogonal by Löwdin's method, and our own script averages over energy, so counts and shares are approximate.", "A shell's centre is the mean energy of the middle 80% of its filled states, over all its element's atoms, and its marks are the means around their 10% and 90% points. Its count includes its share of the bonds, so a formally empty shell has one too.", "What a shell has below the lowest energy that is counted, as in the 2s bands of N, O and F, is left out, so its count can be short.", "Energies are from the valence-band top, and states are counted down to −12 eV, or −17 for Hg 5d. A shell may have gaps between its marks, so its centre is a mean and needn't be a level. Weight in a distant band can pull a mark far out, and the centre too.", "The shares of the highest filled and the lowest empty state are means over any states that are degenerate with them. Those within 0.3 eV can differ, since a flatter band nearby can outweigh that state.", "These states are calculated without spin–orbit coupling, which would split Hg 5d.", "The remaining notes are on the crystal's structure and ground state.", "The gap in r²SCAN is typically 20 to 30% too narrow, by our tests."], "caution": "Some of these results are doubtful; see the notes after them.", "values": {"filled_shells": {"Hg 5d": {"electrons_per_atom": 9.9, "centre_eV": -5.66, "lower_mark_eV": -6.9, "upper_mark_eV": -4.1}, "Si 3p": {"electrons_per_atom": 0.9, "centre_eV": -4.8, "lower_mark_eV": -7.6, "upper_mark_eV": -2.4}, "O 2p": {"electrons_per_atom": 5.2, "centre_eV": -3.22, "lower_mark_eV": -6.8, "upper_mark_eV": -1.0}}, "shares_within_0.3_eV_of_the_valence_band_top_percent": {"O 2p": 50, "Hg 5d": 4, "the rest": 46}, "shares_within_0.3_eV_of_the_conduction_band_bottom_percent": {"O 2p": 20, "Hg 5d": 11, "Si 3p": 1, "the rest": 68}, "shares_of_the_highest_filled_state_percent": {"O 2p": 46, "Hg 5d": 3, "the rest": 50}, "shares_of_the_lowest_empty_state_percent": {"O 2p": 16, "Hg 5d": 10, "the rest": 74}}, "structure": {"cell": {"a": 11.818, "b": 7.634, "c": 6.1, "beta": 111.57}, "sites": [["Hg", "4i", 0.3853, 0, 0.9528], ["Hg", "8j", 0.116, 0.26, 0.5831], ["Si", "4i", 0.1474, 0, 0.1031], ["O", "2a", 0, 0, 0], ["O", "4i", 0.1944, 0, 0.8805], ["O", "8j", 0.1937, 0.1766, 0.262]], "relaxed_in": "r²SCAN", "starting_structure": "a measured one from the Crystallography Open Database"}, "ground_state": {"method": "r²SCAN", "program": "our DFT code", "energy_above_hull_meV_per_atom": 0, "magnetic_order": "none"}, "notes_on_the_results": {"notes": ["The rest of the states lies in shells that aren't named, such as most elements' outer s, or in no orbital, as between the atoms. At the valence-band top and conduction-band bottom it is so large that the named shells are a poor description. Most metals' empty p shells aren't projected on, so their neighbours' counts and shares take in part of that weight."]}, "run_times": {"this_property": ["Our DFT code, r²SCAN single point with density of states (15 atoms, 80 k-points, 810-point k-mesh for the density of states): 31 s on 16 vCPUs (AMD EPYC)."]}}